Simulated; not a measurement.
{"formula": "CoCr2SeS3", "space_group": "Imm2", "property": "orbital make-up of the electronic states", "method": {"name": "r²SCAN, with Löwdin's projections of the states", "program": "our DFT code", "known_error": "In our tests on 61 crystals, our DFT code and VASP agreed within 0.05 eV on a centre and 1 point on a share nine times in ten, but another choice of orbitals often changes a share by 10 to 60% of itself, and typically moves a centre by 0.1 eV, or by 0.3 for an early metal's d and 0.7 for a metal's p."}, "notes": ["Our DFT code projects the states on free atoms' orbitals, made orthogonal by Löwdin's method, and our own script averages over energy, so counts and shares are approximate.", "A shell's centre is the mean energy of the middle 80% of its filled states, over all its element's atoms, and its marks are the means around their 10% and 90% points. Its count includes its share of the bonds, so a formally empty shell has one too.", "Energies are from the valence-band top, and states are counted down to −12 eV, or −17 for Cr 3d, Se 4p and S 3p. A shell may have gaps between its marks, so its centre is a mean and needn't be a level. Weight in a distant band can pull a mark far out, and the centre too.", "The shares of the highest filled and the lowest empty state are means over any states that are degenerate with them. Those within 0.3 eV can differ, since a flatter band nearby can outweigh that state.", "The rest of the states lies in shells that aren't named, such as most elements' outer s, or in no orbital, as between the atoms. Most metals' empty p shells aren't projected on, so their neighbours' counts and shares take in part of that weight.", "These states are calculated without spin–orbit coupling, which would split Se 4p.", "The remaining notes are on the crystal's structure and ground state.", "r²SCAN's large moments can open a gap in a chalcogenide or pnictide of Fe, Co or Ni that is really a metal, as FeSe is, though a real gap may also be over twice as wide.", "r²SCAN can choose the wrong magnetic order, or give one to a crystal that really has none."], "structure": {"cell": {"a": 7.107, "b": 7.095, "c": 10.038}, "sites": [["Co", "2a", 0, 0, 0], ["Co", "2b", 0, 0.5, 0.2715], ["Cr", "4c", 0.2491, 0, 0.3965], ["Cr", "4d", 0, 0.2427, 0.6426], ["Se", "4c", 0.2608, 0, 0.147], ["S", "4c", 0.2363, 0, 0.6369], ["S", "4d", 0, 0.2312, 0.4031], ["S", "4d", 0, 0.271, 0.8814]], "relaxed_in": "r²SCAN", "starting_structure": "a calculated one from the Alexandria database"}, "values": {"filled_shells": {"Co 3d": {"electrons_per_atom": 7.4, "centre_eV": -2.74, "lower_mark_eV": -4.8, "upper_mark_eV": -0.9}, "Cr 3d": {"electrons_per_atom": 4.7, "centre_eV": -2.4, "lower_mark_eV": -5.6, "upper_mark_eV": -1.1}, "Se 4p": {"electrons_per_atom": 4.7, "centre_eV": -3.11, "lower_mark_eV": -5.3, "upper_mark_eV": -1.0}, "S 3p": {"electrons_per_atom": 4.8, "centre_eV": -3.5, "lower_mark_eV": -5.5, "upper_mark_eV": -1.3}}, "shares_within_0.3_eV_of_the_valence_band_top_percent": {"S 3p": 38, "Co 3d": 28, "Se 4p": 17, "Cr 3d": 14, "the rest": 3}, "shares_within_0.3_eV_of_the_conduction_band_bottom_percent": {"Co 3d": 53, "Cr 3d": 25, "S 3p": 8, "Se 4p": 2, "the rest": 12}, "shares_of_the_highest_filled_state_percent": {"S 3p": 48, "Se 4p": 38, "Co 3d": 12, "Cr 3d": 1, "the rest": 2}, "shares_of_the_lowest_empty_state_percent": {"Co 3d": 62, "Cr 3d": 20, "S 3p": 1, "the rest": 17}, "other_spins_edge_below_the_valence_band_top_eV": 0.03, "other_spins_edge_above_the_conduction_band_bottom_eV": 0.46, "top_and_bottom_have_opposite_spins": true}, "ground_state": {"method": "r²SCAN", "program": "our DFT code", "energy_above_hull_meV_per_atom": 10, "magnetic_order": "ferrimagnetic"}, "run_times": {"this_property": ["Our DFT code, r²SCAN single point with density of states (14 atoms, 6×6×6 k-mesh, 11×11×11 k-mesh for the density of states, spin-polarised): 2.4 min on 16 vCPUs (AMD EPYC)."]}}